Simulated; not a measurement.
{"formula": "KMnCrCl6", "space_group": "P-31c", "property": "effective masses", "method": {"name": "r²SCAN+U+rVV10 without spin–orbit coupling or phonons, as the bare bands' conductivity masses, averaged over each edge's carriers at 300 K", "program": "The DFT code and BoltzTraP2 26.3.1"}, "notes": ["A carrier's mass is the harmonic mean over directions.", "The distance to the next band is the least at one k-point, among the states within 0.1 eV of the edge.", "A density-of-states mass is that of one band with both spins which would hold as many carriers.", "The moments are held in their order, which a real crystal may have lost at 300 K. Another order, even of nearly the same energy, can halve or double a heavy mass.", "Values are capped at 50 mₑ. A heavier mass is only rough, and the interpolation's noise can make it far too light.", "These masses can depend strongly on the U, and with the same U two codes differed by a quarter in one of our tests. Real carriers in such a crystal may hop as small polarons, which are left out.", "Coordinates of k are in the reciprocal axes of the conventional cell.", "The remaining notes are on the crystal's structure and ground state.", "In our tests on five chlorides and bromides, the gap in r²SCAN with a U was up to 1.5 eV too narrow.", "r²SCAN+U+rVV10 can choose the wrong magnetic order, or give one to a crystal that really has none."], "caution": "Some of these results are doubtful; see the notes after them.", "structure": {"cell": {"a": 6.36, "c": 13.467}, "sites": [["K", "2b", 0, 0, 0], ["Mn", "2c", "1/3", "2/3", 0.25], ["Cr", "2d", "2/3", "1/3", 0.25], ["Cl", "12i", 0.0201, 0.377, 0.6479]], "relaxed_in": "r²SCAN+U+rVV10 (U = 1.7 eV on Mn and 1 eV on Cr)", "starting_structure": "a calculated one from the Alexandria database"}, "values": {"electron_mass_mₑ": 25, "electron_masses_by_direction_mₑ": {"in the ab plane": 19, "along c": "over 50"}, "electron_density_of_states_mass_mₑ": 17, "effective_density_of_conduction_states_at_300_K_per_cm3": 1.8e+21, "conduction_bottom_at": "near k = (0.27, 0.27, 0.23)", "distance_to_the_next_conduction_band_of_its_spin_eV": 0.0, "distance_to_the_conduction_bottom_of_the_other_spin_eV": 1.27, "hole_mass_mₑ": 13, "hole_masses_by_direction_mₑ": {"in the ab plane": 10, "along c": 44}, "hole_density_of_states_mass_mₑ": 8.0, "effective_density_of_valence_states_at_300_K_per_cm3": 5.7e+20, "valence_top_at": "near k = (0.66, −0.32, 0.26)", "distance_to_the_next_valence_band_of_its_spin_eV": 0.0, "distance_to_the_valence_top_of_the_other_spin_eV": 1.05}, "ground_state": {"method": "r²SCAN+U+rVV10", "program": "dft", "energy_above_hull_meV_per_atom": 18, "magnetic_order": "ferromagnetic", "kind_of_order_is_decided_in_this_method": false}, "notes_on_the_results": {"notes": ["The conduction band comes within 0.02 eV of its bottom at a point near k = (0.66, −0.32, 0.26) too.", "Electrons, whose edge lies at a point near k = (0.27, 0.27, 0.23): 18.9 mₑ in the ab plane and 76 along c, with a harmonic mean of 25.2. Their band comes within 0.02 eV of that edge at a point near k = (0.66, −0.32, 0.26), where the gap counts as direct. Their density-of-states mass, that of one band with both spins which would hold as many carriers as all their valleys do, is 17.5 mₑ. At the edge's own wavevector, the next band of its spin lies 0.01 eV higher. Among the states within 0.1 eV of the edge, that vertical distance falls to zero. The other spin's edge lies about 1.27 eV higher.", "The remaining notes are on the crystal's structure and ground state.", "The magnetic order is undecided, since the lowest states are too close to rank with confidence."], "on_the_method": {"known_error": "We have no test on magnets or on bands as narrow as its electrons' and holes', whose masses depend strongly on the functional and the U, and whose real carriers often hop as small polarons."}}, "run_times": {"this_property": ["r²SCAN+U+rVV10 single point with band energies, 5 runs (18 atoms, 96 k-points, spin-polarised): from 11 s (bands at 20 k-points) to 79 s (bands at 320 k-points) on 16 vCPUs, summing to 3.2 min.", "BoltzTraP2, band interpolation and Boltzmann transport (18 atoms, 8 bands, 95 irreducible k-points): 4 s on 4 vCPUs (Intel Xeon).", "Together these used 52 vCPU-minutes."]}}